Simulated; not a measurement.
{"material": "P6₃/mcm Y₅Si₃(0001) on Pm-3m TiRu(111)", "family": "joints between two conductors", "design": {"substrate": "TiRu", "film": "Y5Si3", "fit": 1}, "method": "One abrupt interface between two stoichiometric slabs in vacuum, at 0 K, with the film strained to the substrate. Indices are on the axes of each space group's standard setting. Each crystal was relaxed beforehand in r²SCAN+rVV10 in VASP. The learned potential PET-MAD ranked its faces and endings, and with D3 chose the arrangement, and but for magnetic metals and some other magnets set the film's thinning and inner displacements and each slab's far face, which DFT holds as they are. r²SCAN+rVV10 in our DFT code (PAW, 480 eV, dipole correction) relaxed up to 6 Å on each side of the interface, and the same atoms of each slab alone, for up to three pairs of endings. The values are those of the pair with the highest work of separation less the cost of its two cuts, which is the potential's less what the bare slabs gain in DFT.", "check_against_measurements": {"summary": "The works were compared with published values for 30 pairs. The 6 pairs of solid elements, whose values rest on estimated surface energies, were 0.27 J/m² off (root mean square), but the 24 of a metal on a carbide, nitride or boride, mostly measured as liquid drops and then raised by 28% (the median by which the solid metals' calculated surface energies exceed their liquids' measured surface tensions), were 1.3 J/m² too high on average, and their differences hardly beat predicting none (1.15 against 1.26 J/m²). The work functions of 41 faces, nearly all of elements, were 0.31 eV off, and 0.11 eV too low on average. Works between other compounds, and the distance, are unchecked. About a fifth of the library was added after this comparison: most of its magnets, ordered alloys and semimetals, every crystal of over 24 atoms, and those with Pr, Nd or a noble gas.", "properties": {"work of separation": {"bar": "missed, with an error in a change of 1.18 J/m², against a bar of 0.45 and 1.44 for predicting no change", "least_change_taken_as_resolved": "1.45 J/m²"}, "contact potential": {"bar": "missed, with an error in a change of 0.41 eV, against a bar of 0.30 and 0.82 for predicting no change", "least_change_taken_as_resolved": "0.45 eV"}}}, "warnings": ["Nothing tests how far the two crystals would react in time, or whether this interface could be grown. Other faces, endings or oxygen contents can give very different values."], "caution": "Some of these results are doubtful; see the notes after them.", "substrate": {"formula": "TiRu", "space_group": "Pm-3m", "lattice_lengths_A": [3.064, 3.064, 3.064], "face": "(111)", "cells_in_the_ending": 1, "outer_planes_before_relaxing": "Ru, Ti at 0.9 Å, Ru at 1.8 Å, Ti at 2.7 Å", "on_the_relaxed_bare_face": "each element's outermost atom lies at a depth of 0.0 Å for Ru and 0.7 Å for Ti", "bare_work_function_eV": 4.24}, "film": {"formula": "Y5Si3", "space_group": "P6_3/mcm", "lattice_lengths_A": [8.437, 8.437, 6.378], "face": "(0001)", "cells_in_the_ending": 1, "outer_planes_before_relaxing": "Y₃Si₃, Y₂ at 1.6 Å", "on_the_relaxed_bare_face": "each element's outermost atom lies at a depth of 0.0 Å for Y and 0.0 Å for Si", "note": "The lattice lengths are the unstrained crystal's, and the bare levels the strained film's.", "bare_work_function_eV": 3.81}, "fit": "1 cell of Y₅Si₃(0001) on 4 of TiRu(111), with [2-1-10] along [10-1], in 65.0 Å² and 88 atoms; the film is strained by +2.7% and +2.7% in the plane and −1.8% along its normal", "values": {"work_of_separation_J_per_m2": 3.93, "shortest_distance_across_A": 2.4, "contact_potential_eV": -0.43}, "standard_errors": {}, "definitions": {"work_of_separation_J_per_m2": "The energy to part the interface into two relaxed slabs, with the film still strained.", "shortest_distance_across_A": "The shortest distance between an atom of the substrate and one of the film.", "contact_potential_eV": "The film's work function less the substrate's, on the bare faces that join."}, "search": ["the learned potential PET-MAD, with D3's dispersion, relaxed 64 placings of 6 pairs of endings, and has a work of separation of 3.98 J/m² for this one", "TiRu ends, before relaxing and in one cell of its face, in Ru, Ti at 0.9 Å, Ru at 1.8 Å, Ti at 2.7 Å", "Y₅Si₃ ends, before relaxing and in one cell of its face, in Y₃Si₃, Y₂ at 1.6 Å"], "other_endings": ["in the same DFT with Y₅Si₃ ending in Y, Y₃Si₃ at 1.6 Å (the cut goes through a plane of Y₂, and leaves it partly filled, with Y), which ranks 0.37 J/m² behind: contact potential −1.72 eV and work of separation 3.56 J/m², with a bare work function of 2.52 eV for Y₅Si₃ and Si–Ru nearest across (its joined cell's furthest atom, of Si, moved 1.30 Å; less sure, for a rearranged joined cell)", "in the same DFT with Y₅Si₃ ending in Y₂, Y₃Si₃ at 1.6 Å, which ranks 0.43 J/m² behind: contact potential −1.90 eV and work of separation 3.49 J/m², with a bare work function of 2.34 eV for Y₅Si₃ and Si–Ru nearest across (its joined cell's furthest atom, of Y, moved 1.22 Å; less sure, for a rearranged joined cell)"], "bonding": "shortest distance across 2.40 Å (Si–Ru, the film's atom first); contacts within 1.17 times their covalent radii and 0.7 Å of both atoms' shortest: Si–Ru 13.8 per nm² at 2.40–2.90 Å, Si–Ti 9.2 per nm² at 2.66–3.06 Å, Y–Ru 12.3 per nm² at 2.70–3.21 Å, Y–Ti 10.8 per nm² at 3.03–3.59 Å", "structure": {"cell_A": [[8.665, 0.0, 0.0], [-4.333, 7.504, 0.0], [0.0, 0.0, 38.4]], "symbols": "Ti Ru Ti Ru Ti Ru Ti Ru Ti Ru Ti Ru Ti Ru Ti Ru Ti Ru Ti Ru Ti Ru Ti Ru Ti Ru Ti Ru Ti Ru Ti Ru Ti Ru Ti Ru Ti Ru Ti Ru Ti Ru Ti Ru Ti Ru Ti Ru Ti Ru Ti Ru Ti Ru Ti Ru Y Y Y Y Y Si Si Si Y Y Y Y Y Si Si Si Y Y Y Y Y Si Si Si Y Y Y Y Y Si Si Si", "substrate_atoms": 56, "positions_from_the_learned_potential_A": [[0.0, 2.5, 7.43], [2.17, 1.25, 8.28], [0.0, 0.0, 8.98], [-0.0, 2.5, 9.93], [2.17, 1.25, 10.79], [4.33, 7.5, 11.7], [0.0, 2.5, 12.58], [2.17, 1.25, 13.47], [8.66, 0.0, 14.35], [-0.01, 2.49, 15.22], [2.15, 1.26, 16.12], [4.34, 7.5, 16.97], [-0.01, 2.49, 18.01], [2.2, 1.34, 18.68], [-2.17, 6.25, 7.43], [-0.0, 5.0, 8.28], [-2.17, 3.75, 8.98], [-2.17, 6.25, 9.93], [-0.0, 5.0, 10.79], [6.5, 3.75, 11.7], [-2.17, 6.25, 12.58], [-0.0, 5.0, 13.47], [6.5, 3.74, 14.35], [-2.16, 6.25, 15.2], [-0.0, 4.99, 16.12], [-2.14, 3.75, 16.98], [-2.16, 6.25, 17.79], [0.1, 5.07, 18.68], [4.33, 2.5, 7.43], [6.5, 1.25, 8.28], [4.33, 0.0, 8.98], [4.33, 2.5, 9.93], [6.5, 1.25, 10.79], [0.0, 7.5, 11.7], [4.33, 2.5, 12.58], [6.5, 1.25, 13.47], [4.34, 0.01, 14.38], [4.34, 2.51, 15.22], [6.52, 1.26, 16.15], [4.34, 0.01, 16.97], [4.38, 2.5, 17.89], [6.57, 1.27, 18.77], [2.17, 6.25, 7.43], [4.33, 5.0, 8.28], [2.17, 3.75, 8.98], [2.17, 6.25, 9.93], [4.33, 5.0, 10.79], [2.17, 3.75, 11.7], [2.17, 6.25, 12.58], [4.33, 5.0, 13.47], [2.16, 3.75, 14.33], [2.17, 6.26, 15.22], [4.32, 5.0, 16.11], [2.13, 3.74, 16.89], [2.15, 6.29, 17.92], [4.27, 4.91, 18.59], [0.97, 7.22, 30.97], [0.96, 2.2, 30.97], [3.15, 4.71, 29.29], [-2.29, 6.57, 29.29], [6.38, 2.84, 29.28], [0.1, 4.7, 29.59], [3.57, 1.7, 29.58], [7.9, 0.2, 29.58], [0.97, 2.2, 27.9], [0.97, 7.2, 27.9], [-1.22, 4.7, 26.31], [4.23, 2.85, 26.31], [4.23, 6.56, 26.31], [1.96, 4.71, 26.37], [2.65, 0.1, 26.37], [6.98, 1.81, 26.37], [0.97, 7.21, 24.78], [0.97, 2.2, 24.78], [3.29, 4.7, 23.41], [-2.11, 6.7, 23.09], [6.36, 2.85, 23.52], [0.06, 4.68, 23.35], [3.56, 1.88, 23.62], [7.99, 0.15, 22.98], [0.74, 2.57, 21.44], [1.3, 6.19, 21.1], [-2.09, 4.14, 20.13], [4.03, 2.06, 20.86], [4.53, 7.16, 20.02], [2.2, 3.83, 19.31], [-1.2, 6.95, 20.06], [6.79, 1.4, 21.14]], "relaxed_positions_A": [[0.0, 2.5, 7.43], [2.17, 1.25, 8.28], [0.0, 0.0, 8.98], [-0.0, 2.5, 9.93], [2.17, 1.25, 10.79], [4.33, 7.5, 11.7], [0.0, 2.5, 12.58], [2.17, 1.25, 13.47], [8.66, -0.0, 14.36], [-0.01, 2.5, 15.23], [2.14, 1.27, 16.1], [4.32, 7.51, 16.99], [-0.03, 2.48, 18.01], [2.21, 1.34, 18.69], [-2.17, 6.25, 7.43], [-0.0, 5.0, 8.28], [-2.17, 3.75, 8.98], [-2.17, 6.25, 9.93], [-0.0, 5.0, 10.79], [6.5, 3.75, 11.7], [-2.17, 6.25, 12.58], [0.0, 5.0, 13.47], [6.49, 3.75, 14.36], [-2.17, 6.26, 15.21], [0.0, 4.98, 16.1], [-2.15, 3.74, 16.98], [-2.18, 6.25, 17.79], [0.1, 5.04, 18.64], [4.33, 2.5, 7.43], [6.5, 1.25, 8.28], [4.33, 0.0, 8.98], [4.33, 2.5, 9.93], [6.5, 1.25, 10.79], [0.0, 7.5, 11.7], [4.33, 2.5, 12.58], [6.5, 1.25, 13.47], [4.34, 0.0, 14.33], [4.33, 2.5, 15.23], [6.51, 1.26, 16.14], [4.33, 0.02, 16.93], [4.37, 2.51, 17.95], [6.48, 1.23, 18.82], [2.17, 6.25, 7.43], [4.33, 5.0, 8.28], [2.17, 3.75, 8.98], [2.17, 6.25, 9.93], [4.33, 5.0, 10.79], [2.17, 3.75, 11.7], [2.17, 6.25, 12.58], [4.33, 5.0, 13.47], [2.17, 3.75, 14.32], [2.16, 6.26, 15.23], [4.31, 4.99, 16.12], [2.13, 3.74, 16.91], [2.16, 6.28, 17.96], [4.29, 4.94, 18.64], [0.93, 7.3, 31.07], [0.93, 2.28, 31.07], [3.12, 4.78, 29.39], [-2.32, 6.65, 29.39], [6.34, 2.92, 29.38], [0.07, 4.78, 29.68], [3.54, 1.78, 29.68], [7.87, 0.28, 29.68], [0.94, 2.28, 28.0], [0.94, 7.28, 28.0], [-1.25, 4.78, 26.41], [4.2, 2.93, 26.41], [4.2, 6.64, 26.41], [1.92, 4.78, 26.47], [2.61, 0.18, 26.47], [6.95, 1.88, 26.47], [0.94, 7.29, 24.88], [0.94, 2.28, 24.88], [3.29, 4.77, 23.52], [-2.21, 6.74, 23.38], [6.36, 2.94, 23.57], [0.02, 4.78, 23.41], [3.5, 1.94, 23.69], [7.94, 0.24, 23.06], [0.71, 2.63, 21.52], [1.4, 6.24, 21.22], [-2.04, 4.16, 20.16], [4.01, 2.21, 20.95], [4.56, 7.23, 20.06], [2.17, 3.85, 19.37], [-0.34, 7.35, 19.36], [6.78, 1.47, 21.19]], "largest_force_eV_per_A": 0.037}, "notes_on_the_results": {"warnings": ["The joined cell has rearranged, moving an atom of Si in Y₅Si₃ by 1.6 Å, and another search could end elsewhere.", "The crystals have begun to react or mix, and the values include that. These atoms have lost at least half of their shortest bonds to their own crystal, and are bonded to the other: 2 Y of Y₅Si₃ (from Si to Ru) and 2 Si of Y₅Si₃ (from Y to Ru).", "In the joined cell, through much of the slab of Y₅Si₃, some distances between neighbours have changed by about 0.4 Å beyond any strain, so it may no longer have the structure that is named."]}, "run_times": ["structure search with the learned potential PET-MAD and D3 (88 atoms): 301 s on 16 vCPUs (AMD EPYC).", "r²SCAN+rVV10 relaxation of a slab in our DFT code, 7 runs (32 to 88 atoms): 42 to 520 s each on 16 vCPUs (AMD EPYC, Intel Xeon).", "r²SCAN+rVV10 single point of a slab in our DFT code, 7 runs (32 to 88 atoms): 23 to 280 s each on 16 vCPUs (AMD EPYC, Intel Xeon)."]}